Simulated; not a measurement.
{"series": "On α-AlF₃(01-12) at its fivefold site, one Al atom takes one OiPr after another", "what_changes": "their number", "about": "These values are gathered from the members' own records, and the series may have further members that aren't given here. A pair of members is compared in the methods that have both. The methods disagree on it if two put it in opposite orders, each by more than any stated margin, and it's otherwise too close to tell if one is within that margin. Signs are counted likewise. A percentage is null where the mean size is within the margin. Agreement between methods doesn't show that they're right.", "quantities": [{"quantity": "the energy to take up the last ligand from its acid, in eV", "methods_and_checks": ["A model of a step in thermal atomic layer etching. Materials and reagents are varied systematically, so this pair needn't be a known or workable etch. Each value is the energy of its equation's right side less the left, so a large positive one is a very unfavourable step. What isn't in square brackets is a gas. Each gas is the one written molecule, though some would condense or form dimers, as those of Al and Ga do strongly. Plane-wave PAW DFT, with no zero-point terms. Learned potentials proposed the structures, r²SCAN+rVV10 converged them, and any other method is a single point on those. RPBE has no dispersion term, so can put a state that dispersion binds, as it does a large adsorbed molecule, far too high. This sort missed our check against the temperatures at which chlorosilanes and TiCl₄ begin to etch fluoride powders, which tests only an order. Over 17 cases, the energy of an atom's whole removal from one flat face in r²SCAN+rVV10 put 28 of 38 like pairs (74%) in the measured order, where the mark was 75% and chance gives 50%. Those cases rest on seven slabs, and no other ligand or sort of surface was tested. With two or more ligands on the atom, one search alone can miss a far lower form. "], "members": [{"member": "1", "note": "[surface] + iPrOH → [Al with 1 OiPr] + HF. OiPr is isopropoxide.", "r²SCAN+rVV10": -0.09, "HSE06-D3(BJ)": -0.05, "rev-vdW-DF2": -0.03, "RPBE": 0.77, "ωB97M-V": -0.15}, {"member": "2", "note": "[Al with 1 OiPr] + iPrOH → [Al with 2 OiPr] + HF. With 2 OiPr, 1 of the surface's own F has gone to a new site, and that state's energy includes this, on which the methods can differ much. OiPr is isopropoxide. By a learned potential, the surface with 2 OiPr on its Al atom and 2 F fewer is metastable by about 0.8 eV.", "r²SCAN+rVV10": 1.02, "HSE06-D3(BJ)": 1.0, "rev-vdW-DF2": 0.92, "RPBE": 1.5, "ωB97M-V": 0.91}, {"member": "3", "note": "[Al with 2 OiPr] + iPrOH → [Al with 3 OiPr] + HF. With 2 OiPr, 1 of the surface's own F has gone to a new site, and that state's energy includes this, on which the methods can differ much. With 3 OiPr, the Al atom has moved 3.3 Å from its site, and is already partly removed. OiPr is isopropoxide. By a learned potential, the surface with 3 OiPr on its Al atom and 3 F fewer is metastable by about 1.1 eV.", "r²SCAN+rVV10": 0.89, "HSE06-D3(BJ)": 0.74, "rev-vdW-DF2": 0.72, "RPBE": 0.94, "ωB97M-V": 0.8}], "agreement": {"margin": 0.03, "all methods but RPBE": {"on_each_member's_sign": {"agree": 2, "disagree": 0, "too_close_to_tell": 1}, "on_each_pair's_order": {"agree": 3, "disagree": 0}}, "all methods": {"on_each_member's_sign": {"agree": 2, "disagree": 1}, "on_each_pair's_order": {"agree": 3, "disagree": 0}}, "HSE06-D3(BJ) against r²SCAN+rVV10": {"on_each_member's_sign": {"agree": 3, "disagree": 0}, "on_each_pair's_order": {"agree": 3, "disagree": 0}, "mean_difference": -0.0433, "mean_absolute_difference_as_percent_of_the_mean_size": 10.5, "mean_absolute_difference_in_changes_between_members_as_percent_of_their_mean_size": 17.1}, "rev-vdW-DF2 against r²SCAN+rVV10": {"on_each_member's_sign": {"agree": 2, "disagree": 0, "too_close_to_tell": 1}, "on_each_pair's_order": {"agree": 3, "disagree": 0}, "mean_difference": -0.07, "mean_absolute_difference_as_percent_of_the_mean_size": 16.5, "mean_absolute_difference_in_changes_between_members_as_percent_of_their_mean_size": 20.7}, "ωB97M-V against r²SCAN+rVV10": {"on_each_member's_sign": {"agree": 3, "disagree": 0}, "on_each_pair's_order": {"agree": 3, "disagree": 0}, "mean_difference": -0.0867, "mean_absolute_difference_as_percent_of_the_mean_size": 13.0, "mean_absolute_difference_in_changes_between_members_as_percent_of_their_mean_size": 4.5}, "RPBE against r²SCAN+rVV10": {"on_each_member's_sign": {"agree": 2, "disagree": 1}, "on_each_pair's_order": {"agree": 3, "disagree": 0}, "mean_difference": 0.463, "mean_absolute_difference_as_percent_of_the_mean_size": 69.5, "mean_absolute_difference_in_changes_between_members_as_percent_of_their_mean_size": 73.0}}}, {"quantity": "the energy for the atom to leave with its ligands, in eV", "methods_and_checks": ["A model of a step in thermal atomic layer etching. Materials and reagents are varied systematically, so this pair needn't be a known or workable etch. Each value is the energy of its equation's right side less the left, so a large positive one is a very unfavourable step. What isn't in square brackets is a gas. Each gas is the one written molecule, though some would condense or form dimers, as those of Al and Ga do strongly. Plane-wave PAW DFT, with no zero-point terms. Learned potentials proposed the structures, r²SCAN+rVV10 converged them, and any other method is a single point on those. RPBE has no dispersion term, so can put a state that dispersion binds, as it does a large adsorbed molecule, far too high. This sort missed our check against the temperatures at which chlorosilanes and TiCl₄ begin to etch fluoride powders, which tests only an order. Over 17 cases, the energy of an atom's whole removal from one flat face in r²SCAN+rVV10 put 28 of 38 like pairs (74%) in the measured order, where the mark was 75% and chance gives 50%. Those cases rest on seven slabs, and no other ligand or sort of surface was tested. With two or more ligands on the atom, one search alone can miss a far lower form. "], "members": [{"member": "1", "note": "[Al with 1 OiPr] → [vacancy] + AlF₂(OiPr). In r²SCAN+rVV10 the vacancy can heal by 0.7 eV.", "r²SCAN+rVV10": 6.25, "HSE06-D3(BJ)": 5.71, "rev-vdW-DF2": 5.24, "RPBE": 3.0, "ωB97M-V": 6.06}, {"member": "2", "note": "[Al with 2 OiPr] → [vacancy] + AlF(OiPr)₂. With 2 OiPr, 1 of the surface's own F has gone to a new site, and that state's energy includes this, on which the methods can differ much. By a learned potential, the surface with 2 OiPr on its Al atom and 2 F fewer is metastable by about 0.8 eV. In r²SCAN+rVV10 the vacancy can heal by 0.7 eV.", "r²SCAN+rVV10": 5.72, "HSE06-D3(BJ)": 5.17, "rev-vdW-DF2": 4.8, "RPBE": 2.1, "ωB97M-V": 5.62}, {"member": "3", "note": "[Al with 3 OiPr] → [vacancy] + Al(OiPr)₃. With 3 OiPr, the Al atom has moved 3.3 Å from its site, and is already partly removed. By a learned potential, the surface with 3 OiPr on its Al atom and 3 F fewer is metastable by about 1.1 eV. In r²SCAN+rVV10 the vacancy can heal by 0.7 eV.", "r²SCAN+rVV10": 5.36, "HSE06-D3(BJ)": 4.93, "rev-vdW-DF2": 4.58, "RPBE": 1.78, "ωB97M-V": 5.32}], "agreement": {"margin": 0.03, "all methods but RPBE": {"on_each_member's_sign": {"agree": 3, "disagree": 0}, "on_each_pair's_order": {"agree": 3, "disagree": 0}}, "all methods": {"on_each_member's_sign": {"agree": 3, "disagree": 0}, "on_each_pair's_order": {"agree": 3, "disagree": 0}}, "HSE06-D3(BJ) against r²SCAN+rVV10": {"on_each_member's_sign": {"agree": 3, "disagree": 0}, "on_each_pair's_order": {"agree": 3, "disagree": 0}, "mean_difference": -0.507, "mean_absolute_difference_as_percent_of_the_mean_size": 8.8, "mean_absolute_difference_in_changes_between_members_as_percent_of_their_mean_size": 13.5}, "rev-vdW-DF2 against r²SCAN+rVV10": {"on_each_member's_sign": {"agree": 3, "disagree": 0}, "on_each_pair's_order": {"agree": 3, "disagree": 0}, "mean_difference": -0.903, "mean_absolute_difference_as_percent_of_the_mean_size": 15.6, "mean_absolute_difference_in_changes_between_members_as_percent_of_their_mean_size": 25.8}, "ωB97M-V against r²SCAN+rVV10": {"on_each_member's_sign": {"agree": 3, "disagree": 0}, "on_each_pair's_order": {"agree": 3, "disagree": 0}, "mean_difference": -0.11, "mean_absolute_difference_as_percent_of_the_mean_size": 1.9, "mean_absolute_difference_in_changes_between_members_as_percent_of_their_mean_size": 16.9}, "RPBE against r²SCAN+rVV10": {"on_each_member's_sign": {"agree": 3, "disagree": 0}, "on_each_pair's_order": {"agree": 3, "disagree": 0}, "mean_difference": -3.48, "mean_absolute_difference_as_percent_of_the_mean_size": 60.3, "mean_absolute_difference_in_changes_between_members_as_percent_of_their_mean_size": 41.6}}}, {"quantity": "the energy of the whole removal from this site, in eV", "methods_and_checks": ["A model of a step in thermal atomic layer etching. Materials and reagents are varied systematically, so this pair needn't be a known or workable etch. Each value is the energy of its equation's right side less the left, so a large positive one is a very unfavourable step. What isn't in square brackets is a gas. Each gas is the one written molecule, though some would condense or form dimers, as those of Al and Ga do strongly. Plane-wave PAW DFT, with no zero-point terms. Learned potentials proposed the structures, r²SCAN+rVV10 converged them, and any other method is a single point on those. RPBE has no dispersion term, so can put a state that dispersion binds, as it does a large adsorbed molecule, far too high. This sort missed our check against the temperatures at which chlorosilanes and TiCl₄ begin to etch fluoride powders, which tests only an order. Over 17 cases, the energy of an atom's whole removal from one flat face in r²SCAN+rVV10 put 28 of 38 like pairs (74%) in the measured order, where the mark was 75% and chance gives 50%. Those cases rest on seven slabs, and no other ligand or sort of surface was tested. With two or more ligands on the atom, one search alone can miss a far lower form. "], "members": [{"member": "1", "note": "[surface] + iPrOH → [vacancy] + AlF₂(OiPr) + HF. In r²SCAN+rVV10 the vacancy can heal by 0.7 eV.", "r²SCAN+rVV10": 6.16, "HSE06-D3(BJ)": 5.66, "rev-vdW-DF2": 5.21, "RPBE": 3.77, "ωB97M-V": 5.91}, {"member": "2", "note": "[surface] + 2 iPrOH → [vacancy] + AlF(OiPr)₂ + 2 HF. In r²SCAN+rVV10 the vacancy can heal by 0.7 eV.", "r²SCAN+rVV10": 6.65, "HSE06-D3(BJ)": 6.12, "rev-vdW-DF2": 5.68, "RPBE": 4.37, "ωB97M-V": 6.37}, {"member": "3", "note": "[surface] + 3 iPrOH → [vacancy] + Al(OiPr)₃ + 3 HF. In r²SCAN+rVV10 the vacancy can heal by 0.7 eV.", "r²SCAN+rVV10": 7.18, "HSE06-D3(BJ)": 6.62, "rev-vdW-DF2": 6.18, "RPBE": 4.99, "ωB97M-V": 6.88}], "agreement": {"margin": 0.03, "all methods but RPBE": {"on_each_member's_sign": {"agree": 3, "disagree": 0}, "on_each_pair's_order": {"agree": 3, "disagree": 0}}, "all methods": {"on_each_member's_sign": {"agree": 3, "disagree": 0}, "on_each_pair's_order": {"agree": 3, "disagree": 0}}, "HSE06-D3(BJ) against r²SCAN+rVV10": {"on_each_member's_sign": {"agree": 3, "disagree": 0}, "on_each_pair's_order": {"agree": 3, "disagree": 0}, "mean_difference": -0.53, "mean_absolute_difference_as_percent_of_the_mean_size": 8.0, "mean_absolute_difference_in_changes_between_members_as_percent_of_their_mean_size": 5.9}, "rev-vdW-DF2 against r²SCAN+rVV10": {"on_each_member's_sign": {"agree": 3, "disagree": 0}, "on_each_pair's_order": {"agree": 3, "disagree": 0}, "mean_difference": -0.973, "mean_absolute_difference_as_percent_of_the_mean_size": 14.6, "mean_absolute_difference_in_changes_between_members_as_percent_of_their_mean_size": 4.9}, "ωB97M-V against r²SCAN+rVV10": {"on_each_member's_sign": {"agree": 3, "disagree": 0}, "on_each_pair's_order": {"agree": 3, "disagree": 0}, "mean_difference": -0.277, "mean_absolute_difference_as_percent_of_the_mean_size": 4.2, "mean_absolute_difference_in_changes_between_members_as_percent_of_their_mean_size": 4.9}, "RPBE against r²SCAN+rVV10": {"on_each_member's_sign": {"agree": 3, "disagree": 0}, "on_each_pair's_order": {"agree": 3, "disagree": 0}, "mean_difference": -2.29, "mean_absolute_difference_as_percent_of_the_mean_size": 34.3, "mean_absolute_difference_in_changes_between_members_as_percent_of_their_mean_size": 19.6}}}, {"quantity": "the energy of the whole removal from the bulk crystal, in eV", "methods_and_checks": ["A model of a step in thermal atomic layer etching. Materials and reagents are varied systematically, so this pair needn't be a known or workable etch. Each value is the energy of its equation's right side less the left, so a large positive one is a very unfavourable step. What isn't in square brackets is a gas. Each gas is the one written molecule, though some would condense or form dimers, as those of Al and Ga do strongly. Plane-wave PAW DFT, with no zero-point terms. Learned potentials proposed the structures, r²SCAN+rVV10 converged them, and any other method is a single point on those. RPBE has no dispersion term, so can put a state that dispersion binds, as it does a large adsorbed molecule, far too high. This sort missed our check against the temperatures at which chlorosilanes and TiCl₄ begin to etch fluoride powders, which tests only an order. Over 17 cases, the energy of an atom's whole removal from one flat face in r²SCAN+rVV10 put 28 of 38 like pairs (74%) in the measured order, where the mark was 75% and chance gives 50%. Those cases rest on seven slabs, and no other ligand or sort of surface was tested. With two or more ligands on the atom, one search alone can miss a far lower form. "], "members": [{"member": "1", "note": "[Al's share of the crystal] + iPrOH → AlF₂(OiPr) + HF.", "r²SCAN+rVV10": 3.9, "HSE06-D3(BJ)": 3.57, "rev-vdW-DF2": 3.28, "RPBE": 2.34, "ωB97M-V": 3.7}, {"member": "2", "note": "[Al's share of the crystal] + 2 iPrOH → AlF(OiPr)₂ + 2 HF.", "r²SCAN+rVV10": 4.39, "HSE06-D3(BJ)": 4.03, "rev-vdW-DF2": 3.75, "RPBE": 2.94, "ωB97M-V": 4.17}, {"member": "3", "note": "[Al's share of the crystal] + 3 iPrOH → Al(OiPr)₃ + 3 HF.", "r²SCAN+rVV10": 4.92, "HSE06-D3(BJ)": 4.52, "rev-vdW-DF2": 4.25, "RPBE": 3.57, "ωB97M-V": 4.67}], "agreement": {"margin": 0.03, "all methods but RPBE": {"on_each_member's_sign": {"agree": 3, "disagree": 0}, "on_each_pair's_order": {"agree": 3, "disagree": 0}}, "all methods": {"on_each_member's_sign": {"agree": 3, "disagree": 0}, "on_each_pair's_order": {"agree": 3, "disagree": 0}}, "HSE06-D3(BJ) against r²SCAN+rVV10": {"on_each_member's_sign": {"agree": 3, "disagree": 0}, "on_each_pair's_order": {"agree": 3, "disagree": 0}, "mean_difference": -0.363, "mean_absolute_difference_as_percent_of_the_mean_size": 8.3, "mean_absolute_difference_in_changes_between_members_as_percent_of_their_mean_size": 6.9}, "rev-vdW-DF2 against r²SCAN+rVV10": {"on_each_member's_sign": {"agree": 3, "disagree": 0}, "on_each_pair's_order": {"agree": 3, "disagree": 0}, "mean_difference": -0.643, "mean_absolute_difference_as_percent_of_the_mean_size": 14.6, "mean_absolute_difference_in_changes_between_members_as_percent_of_their_mean_size": 4.9}, "ωB97M-V against r²SCAN+rVV10": {"on_each_member's_sign": {"agree": 3, "disagree": 0}, "on_each_pair's_order": {"agree": 3, "disagree": 0}, "mean_difference": -0.223, "mean_absolute_difference_as_percent_of_the_mean_size": 5.1, "mean_absolute_difference_in_changes_between_members_as_percent_of_their_mean_size": 4.9}, "RPBE against r²SCAN+rVV10": {"on_each_member's_sign": {"agree": 3, "disagree": 0}, "on_each_pair's_order": {"agree": 3, "disagree": 0}, "mean_difference": -1.45, "mean_absolute_difference_as_percent_of_the_mean_size": 33.0, "mean_absolute_difference_in_changes_between_members_as_percent_of_their_mean_size": 20.6}}}]}